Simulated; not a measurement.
{"series": "Knocking atoms off hydroxylated monoclinic HfO₂(001), with 7.6 bridging OH per nm², then modified (OH replaced by Br: 1 in the cell, or 0.9 per nm²), along the normal", "what_changes": "the kicked atoms", "about": "These values are gathered from the members' own records, and the series may have further members that aren't given here. A pair of members is compared in the methods that have both. The methods disagree on it if two put it in opposite orders, each by more than any stated margin, and it's otherwise too close to tell if one is within that margin. Signs are counted likewise. A percentage is null where the mean size is within the margin. Agreement between methods doesn't show that they're right.", "quantities": [{"quantity": "the least kick that takes it off, in eV", "methods_and_checks": ["Molecular dynamics in r²SCAN in VASP, on few k-points, with each threshold found to within 3%. Where surfaces are compared, each has one site, chosen for its few bonds to the host, and beside a foreign atom if any is. It needn't be the easiest site. A group's atoms all get the same velocity, and the threshold for a recoil of just one of them could be quite different. A sample was searched again in other functionals. Three thresholds in r²SCAN were checked against electron-beam damage. A threshold's largest part is the energy to free an atom, which was checked by 24 elements' cohesive energies, without zero-point or spin–orbit terms. In r²SCAN those are a mean of 0.36 eV (6%) off, and the differences between elements 0.51 eV (25%), of which 94% have the right sign. The three thresholds meet the marks that were set beforehand, and those differences miss theirs, of 20%. Neither check has a surface of this sort, so it's unchecked."], "members": [{"member": "Br from atom 113, with 1 bond to Hf", "note": "Its own record lists doubts.", "r²SCAN": 5.68}, {"member": "HfBr from atom 97, with 6 bonds to O", "note": "HfBr(OH)₃ leaves. Its own record lists doubts.", "r²SCAN": 16.6}]}, {"quantity": "the frozen removal energy, in eV", "methods_and_checks": ["In VASP, on few k-points. The energy to take the kicked atoms far away with every atom frozen, theirs and the slab's, as single points on the r²SCAN structure. The slab and the free atoms are each neutral, and each the lowest that a few starting spins led to. The other methods start from r²SCAN's electronic states, and only rVV10 has long-range dispersion. Nothing relaxes, so it's more than a desorption energy. It can't be measured."], "members": [{"member": "Br from atom 113, with 1 bond to Hf", "note": "Its own record lists doubts.", "r²SCAN": 5.2, "r²SCAN+rVV10": 5.34, "PBEsol": 5.22, "RPBE": 4.61, "HSE06": 5.05}, {"member": "HfBr from atom 97, with 6 bonds to O", "note": "Its own record lists doubts.", "r²SCAN": 21.83, "r²SCAN+rVV10": 22.28, "PBEsol": 21.43, "RPBE": 18.82, "HSE06": 22.15}], "agreement": {"margin": 0.1, "all methods": {"on_each_member's_sign": {"agree": 2, "disagree": 0}, "on_each_pair's_order": {"agree": 1, "disagree": 0}}, "r²SCAN+rVV10 against r²SCAN": {"on_each_member's_sign": {"agree": 2, "disagree": 0}, "on_each_pair's_order": {"agree": 1, "disagree": 0}, "mean_difference": 0.295, "mean_absolute_difference_as_percent_of_the_mean_size": 2.2, "mean_absolute_difference_in_changes_between_members_as_percent_of_their_mean_size": 1.9}, "PBEsol against r²SCAN": {"on_each_member's_sign": {"agree": 2, "disagree": 0}, "on_each_pair's_order": {"agree": 1, "disagree": 0}, "mean_difference": -0.19, "mean_absolute_difference_as_percent_of_the_mean_size": 1.6, "mean_absolute_difference_in_changes_between_members_as_percent_of_their_mean_size": 2.5}, "RPBE against r²SCAN": {"on_each_member's_sign": {"agree": 2, "disagree": 0}, "on_each_pair's_order": {"agree": 1, "disagree": 0}, "mean_difference": -1.8, "mean_absolute_difference_as_percent_of_the_mean_size": 13.3, "mean_absolute_difference_in_changes_between_members_as_percent_of_their_mean_size": 14.6}, "HSE06 against r²SCAN": {"on_each_member's_sign": {"agree": 2, "disagree": 0}, "on_each_pair's_order": {"agree": 1, "disagree": 0}, "mean_difference": 0.085, "mean_absolute_difference_as_percent_of_the_mean_size": 1.7, "mean_absolute_difference_in_changes_between_members_as_percent_of_their_mean_size": 2.8}}}]}